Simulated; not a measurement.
{"formula": "Ga3Al8", "space_group": "C2/m", "property": "electric field gradients and quadrupole couplings", "method": {"name": "r²SCAN", "program": "dft", "known_error": "In our tests on 74 crystals, 83 quadrupole couplings of various elements lay typically 10% from the measured ones, and within 25% four times in five, though small ones can be far off."}, "notes": ["The gradients are for atoms at rest. Vzz is the tensor's principal value of largest size. A coupling is the size of eQVzz/h, for the isotope's tabulated quadrupole moment Q (Stone, IAEA, INDC(NDS)-0833, 2021). A site's number counts its element's sites in the structure's order."], "caution": "Some of these results are doubtful; see the notes after them.", "values": {"sites": {"Ga1": {"Vzz_1e21_V_per_m2": -3.1, "asymmetry": 0.78, "isotope": "69Ga", "quadrupole_coupling_size_MHz": 12.8, "highest_NQR_line_MHz": 7.03}, "Ga2": {"Vzz_1e21_V_per_m2": 1.67, "asymmetry": 0.37, "isotope": "69Ga", "quadrupole_coupling_size_MHz": 6.89, "highest_NQR_line_MHz": 3.52}, "Al1": {"Vzz_1e21_V_per_m2": 0.29, "asymmetry": 0.11, "Vzz_axis": "at 46° to its shortest bond (to Ga)", "isotope": "27Al", "quadrupole_coupling_size_MHz": 1.02, "highest_NQR_line_MHz": 0.304}, "Al2": {"Vzz_1e21_V_per_m2": 0.39, "asymmetry": 0.47, "Vzz_axis": "along its bonds to Al and Ga", "isotope": "27Al", "quadrupole_coupling_size_MHz": 1.37, "highest_NQR_line_MHz": 0.394}, "Al3": {"Vzz_1e21_V_per_m2": 0.7, "asymmetry": 0.58, "Vzz_axis": "along a", "isotope": "27Al", "quadrupole_coupling_size_MHz": 2.48, "highest_NQR_line_MHz": 0.703}, "Al4": {"Vzz_1e21_V_per_m2": -0.33, "asymmetry": 0.66, "Vzz_axis": "at 88° to its shortest bond (to Al)", "isotope": "27Al", "quadrupole_coupling_size_MHz": 1.16, "highest_NQR_line_MHz": 0.325}}}, "structure": {"cell": {"a": 9.078, "b": 3.958, "c": 11.641, "beta": 121.57}, "sites": [["Ga", "2a", 0, 0, 0], ["Ga", "4i", 0.2613, 0, 0.8141], ["Al", "4i", 0.099, 0, 0.2746], ["Al", "4i", 0.1794, 0, 0.5435], ["Al", "4i", 0.3682, 0, 0.0916], ["Al", "4i", 0.4611, 0, 0.3654]], "relaxed_in": "r²SCAN", "starting_structure": "a calculated one from the Alexandria database"}, "ground_state": {"method": "r²SCAN", "program": "dft", "energy_above_hull_meV_per_atom": 54, "magnetic_order": "none"}, "notes_on_the_results": {"notes": ["At Al1, a coarser mesh of k-points changes the gradient by 17%.", "At Al2, a coarser mesh of k-points changes the gradient by 9%.", "At Al3, a coarser mesh of k-points changes the gradient by 9%.", "At Al4, a coarser mesh of k-points changes the gradient by 14%.", "By Löwdin's projections, Al2's p orbital along the axis of Vzz holds 0.66 electrons, and the two across it 0.68 each on average; Al3's p orbital along the axis of Vzz holds 0.60 electrons, and the two across it 0.65 each on average; Al4's p orbital along the axis of Vzz holds 0.69 electrons, and the two across it 0.67 each on average. These counts move charge from anions to cations, so they compare only between sites with like neighbours, and to about 0.03 electron. In our tests an imbalance of under 0.2 electron followed the gradient poorly.", "At Ga1 and Ga2, a coarser mesh of k-points may change the gradient by up to a quarter, or by 0.04 × 10²¹ V/m² where it is small.", "The remaining notes are on the crystal's structure and ground state.", "The crystal's relaxation moved far from the starting structure."]}, "run_times": {"this_property": ["r²SCAN single point with electric field gradients, 2 runs (11 atoms): 5 s (540 k-points) and 16 s (1,080 k-points) on 16 vCPUs.", "r²SCAN single point (11 atoms, 540 k-points): 16 s on 16 vCPUs (Intel Xeon).", "Together these used 9.9 vCPU-minutes."]}}